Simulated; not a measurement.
{"formula": "Cs3LaNp2Te6", "space_group": "C2/m", "property": "refractive index and optical absorption", "method": {"name": "r²SCAN+rVV10 by independent particles, moved to HSE06's gap, without excitons, local fields, phonons or spin–orbit coupling", "program": "dft", "known_error": "We have no test on magnets, and in our tests on 54 other crystals with direct gaps over 1.2 eV, it missed the refractive index measured below the gap by 3% on average."}, "notes": ["Spin–orbit coupling, which is left out, splits a partly filled f shell, and may change the gap and this spectrum markedly.", "The onsets share the error of HSE06's gap. We have no test on such magnets, and in our tests on four magnetic dioxides of actinides HSE06 missed the measured gap by 0.3 eV on average.", "The remaining notes are on the crystal's structure and ground state.", "A partly filled 5f shell has several states in r²SCAN, and a calculation can end in one that is up to 0.1 eV per atom above the lowest, with another gap and another ranking of the magnetic orders.", "The ground state's moments on neptunium are the spins alone, without the orbital moments that spin–orbit coupling brings. The real moments on neptunium, and their order, may be quite different, or they may vanish.", "With moments on an open 5f shell, the gap in r²SCAN+rVV10 was typically one to two thirds of HSE06's in our tests, both without spin–orbit coupling, which may narrow them.", "With spin–orbit coupling a gap in r²SCAN+rVV10 is usually too narrow, so it needn't be nearer the real one than the gap without.", "r²SCAN+rVV10 can choose the wrong magnetic order, or give one to a crystal that really has none."], "caution": "The crystal's structure or ground state is in some doubt; see the notes after the results.", "values": {"refractive_index_at_long_wavelengths": 2.45, "electronic_permittivity": 6.02, "refractive_index_at_589_nm": 2.97, "refractive_index_at_589_nm_by_polarisation": {"nearly perpendicular to the ab plane": 2.61, "at 27° from a": 2.86, "at 27° from b": 3.42}, "birefringence_at_long_wavelengths": 0.228, "birefringence_at_589_nm": 0.807, "abbe_number": null, "onset_of_direct_absorption_at_1_per_μm_eV": 1.97, "onset_above_band_gap_eV": 0.18, "onset_of_direct_absorption_at_10_per_μm_eV": 2.24, "direct_absorption_at_589_nm_per_μm": 5.4, "efficiency_of_an_ideal_solar_cell_0.5_μm_thick_by_direct_absorption_percent": 21.0}, "structure": {"cell": {"a": 8.066, "b": 13.998, "c": 9.265, "beta": 106.98}, "sites": [["Cs", "2a", 0, 0, 0], ["Cs", "4g", 0, 0.3352, 0], ["La", "2d", 0, 0.5, 0.5], ["Np", "4h", 0, 0.1668, 0.5], ["Te", "4i", 0.2265, 0, 0.6958], ["Te", "8j", 0.2349, 0.3309, 0.6969]], "relaxed_in": "r²SCAN+rVV10", "starting_structure": "a calculated one from the Alexandria database"}, "ground_state": {"method": "r²SCAN+rVV10", "program": "dft", "energy_above_hull_meV_per_atom": 0, "magnetic_order": "antiferromagnetic"}, "notes_on_the_results": {"notes": ["Every transition is moved up by 0.63 eV, which makes the least direct gap 1.90 eV, as in HSE06. The band gap in HSE06 is 1.78 eV, and without phonons nothing is absorbed between the two.", "The transition across r²SCAN+rVV10's least direct gap is forbidden or nearly so: its Kane energy 2|p|²/m is under 0.01 eV. The first transition at that point whose mean Kane energy is 1 eV or more lies 1.18 eV higher.", "Some polarisation reaches 1 per μm at 1.95 eV, and at 2.13 eV all of them do, a spread of 0.17 eV. The first polarisation lies at 24° from b and the last at 9° from c, 85° apart.", "Up to 9 eV, the mean ε₂, smoothed by 0.1 eV, has peaks of 2.7 at 2.4 eV, 6.1 at 4.1 eV and 7.4 at 6.1 eV.", "Light of 589 nm lies above the direct gap, so the index there is the real part of a complex one, which we haven't tested and which can change fast with the wavelength. The mean index doesn't rise from 656 nm to 486, where it is 2.80 and 2.64, so it has no Abbe number.", "Sunlight (AM1.5G) offers 20.1 mA/cm² above the band gap of 1.78 eV, of which a film 500 nm thick on a mirror, with no reflection at its front, absorbs 15.4 by direct transitions. With only the radiative loss of a perfect absorber with that gap, a film's efficiency would be 21.0%.", "In a magnet one shift for all transitions is crude, and those within an ion's own shell, which colour many such crystals, are missing. Its magnetic order, with its orbitals, has less symmetry than the given structure, and so adds to any difference between polarisations. Domains, or warmth, would average that part out. With Np, spin–orbit coupling could lower the edge by anything from almost nothing to about 1.2 eV, and no value from this spectrum is corrected for that. If p, d or f levels of Np and Te form a band edge, spin–orbit coupling mixes them, which can brighten a weak or forbidden transition, though not one that parity forbids, and can shrink the spread between polarisations. r²SCAN+rVV10 misplaces the f levels of La and Np, so the transitions from or to them are unreliable.", "The remaining notes are on the crystal's structure and ground state.", "In its magnetic order, a distortion strains the crystal by up to 0.2%, which is averaged out in the structure that is given.", "The ground state's band edges weren't searched for again with spin–orbit coupling, so its gap with that may be too wide."]}, "run_times": {"this_property": ["HSE06 single point with band energies, with its SCF unconverged, 2 runs (24 atoms, 6 k-points, bands at 6 k-points, spin-polarised): 5.2 to 6.1 min each on 32 vCPUs (Intel Xeon).", "PBEsol+U single point, 2 runs (24 atoms, 4 k-points, spin-polarised): 23 s to 8.4 min each on 4 vCPUs.", "PBEsol+U search for the lowest filling of the orbitals (24 atoms, 4 k-points, spin-polarised, light settings): 24 min on 4 vCPUs (Intel Xeon).", "HSE06 single point with band energies (24 atoms, 6 k-points, bands at 6 k-points, spin-polarised): 20 min on 32 vCPUs (Intel Xeon).", "r²SCAN+rVV10 single point with independent-particle optics, with its SCF unconverged, 4 runs (24 atoms, 48 k-points, spin-polarised): from 5.9 min (1 k-point for the optics, 115 empty bands) to 17 min (237 empty bands) on 16 vCPUs (AMD EPYC), summing to 43 min.", "r²SCAN+rVV10 single point with independent-particle optics, 2 runs (24 atoms, 48 k-points, spin-polarised): 46 min (1 k-point for the optics, 115 empty bands) and 2.4 h (237 empty bands, k·p interpolation between the k-points) on 32 vCPUs (AMD EPYC).", "Together these used 133 vCPU-hours."]}}